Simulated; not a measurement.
{"formula": "Ca2C3", "space_group": "Fdd2", "property": "spin–orbit splittings at the band edges", "method": {"name": "r²SCAN with spin–orbit coupling", "program": "dft", "known_error": "In our tests on 11 semiconductors with no atom heavier than tellurium, r²SCAN's split-off energies were typically 5% under the measured ones (in Carrier and Wei, arXiv:cond-mat/0403409), while its gaps are usually too narrow, and its spin splittings have had only one test against measurement (Sakano et al., arXiv:1205.3005)."}, "notes": ["The bands, and so the gap, were made self-consistent with spin–orbit coupling, with no atom moved.", "Coordinates of k are in the reciprocal axes of the conventional cell.", "The remaining notes are on the crystal's structure and ground state.", "The gap in r²SCAN is typically 20 to 30% too narrow, by our tests."], "values": {"r²SCAN_gap_without_the_coupling_eV": 1.36, "r²SCAN_gap_with_the_coupling_eV": 1.36, "valence_top_at": "near k = (0.33, 0, 0)", "conduction_bottom_at": "near k = (0, 0.75, 0)", "valence_spin_splitting_meV": 2, "conduction_spin_splitting_meV": 0}, "structure": {"cell": {"a": 11.87, "b": 14.016, "c": 3.869}, "sites": [["Ca", "16b", 0.0424, 0.1581, 0], ["C", "8a", 0, 0, 0.2702], ["C", "16b", 0.1113, 0.4923, 0.7459]], "relaxed_in": "r²SCAN", "starting_structure": "a calculated one from the Alexandria database"}, "ground_state": {"method": "r²SCAN", "program": "dft", "energy_above_hull_meV_per_atom": 143, "magnetic_order": "none"}, "notes_on_the_results": {"notes": ["Without the coupling, neither edge is a threefold level that lies clear of the other bands, so no split-off energy is given.", "Spins at the valence edge: the band's two branches lie 2.3 meV apart. The edge lies 0.176 Å⁻¹ from Γ, where time reversal makes them meet, and 63 meV higher than the band there. That is more than the splitting, so the edge has been moved by something else, and no linear coefficient describes it.", "Spins at the conduction edge: the band's two branches lie within 1 meV of each other. The edge lies 0.112 Å⁻¹ from the zone-boundary point k = (0, 1, 0), where time reversal makes them meet, and 42 meV lower than the band there. That is more than the splitting, so the edge has been moved by something else, and no linear coefficient describes it.", "The remaining notes are on the crystal's structure and ground state.", "Started from a learned potential's guess instead, DFT relaxes the crystal into another form, with space group Fdd2 and 15.94 Å³ per atom, which is 85 meV per atom lower.", "The crystal lies 143 meV per atom above another structure of this formula, one from our own calculations in space group C2/m."]}, "run_times": {"this_property": ["r²SCAN+SOC single point with band energies (10 atoms, 81 k-points, with a search for the band edges over many further k-points): 12 s on 16 vCPUs (AMD EPYC)."]}}